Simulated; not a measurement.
{"material": "amorphous Mg₀.₆Hf₀.₄O₀.₈₅N₀.₃₇ on SiGe", "family": "amorphous insulators on silicon, germanium and other cubic channels", "design": {"channel": "SiGe", "host": "Mg", "guest": "Hf", "share": 0.4, "nitrogen": 0.3}, "what": "one periodic stack of amorphous Mg₀.₆Hf₀.₄O₀.₈₅N₀.₃₇ and SiGe(001), with two interfaces", "formula": "Hf26Mg39Ge44N28O65Si44", "method": "A stack is periodic, with two abrupt interfaces on SiGe(001), and has no native oxide, interlayer, hydrogen or fixed charge. The insulator has just enough extra anions to take the electrons of the faces' cut bonds. The channel is an unstrained, ordered cell of eight atoms, and not a random alloy. The insulator was melted and quenched between the faces by the learned potential PET-MAD, with every mass set to 25 u, under restraints that keep the channel whole, its back bonds free of anions, the anions apart and the film unpolarised. Then r²SCAN relaxed it for up to about eight steps at one k-point, with the channel's inner planes held, and lined up the two sides by the potentials at their atoms. The insulator's edges are medians over 6 cells of the glass alone, which PET-MAD quenched and r²SCAN relaxed. They are from PBE0 with 1/ε∞ of exact exchange, in one snapshot of PET-MAD's zero-point and 300 K vibrations. The channel's edges are HSE06's at r²SCAN's lattice, with the valence edge raised as spin–orbit coupling raises r²SCAN's. The code is our DFT code, but for the channel's lattice and spin–orbit shift and the glass's ε∞, which are VASP's.", "check_against_measurements": {"summary": "This method failed its check, against internal photoemission from one group on 12 channels and photoemission from seven groups on silicon. Between channels, a change in the insulator's conduction edge over the channel's valence edge was 0.68 eV off (root mean square), where 0.5 was allowed and predicting no change gives 0.70. A change of insulator was 0.69 eV off for electrons, against 0.64, and 0.87 for holes, against 0.92. Without silica, both were about twice as far off as predicting no change. Against internal photoemission, the conduction edges of insulators other than silica lay 0.5 eV too low on silicon, on average, and 0.5 eV too high on germanium. Barriers for holes were 0.7 eV too high on average, and Al₂O₃'s and HfO₂'s on silicon 0.9 to 2.3 eV too high. Nine of the alloy channels weren't compared, SiGe among them. The channel's gap, which the barrier for electrons subtracts, is unchecked, as are the density, the permittivity and the bonds.", "properties": {}}, "caveats": ["The potential feels no long-range field, and it sets where the ions near the interface end up, and so the interface's dipole. Melting eight pairs again in r²SCAN moved their mean barriers by up to 0.7 eV, and the standard errors leave that out.", "A stack has a gap if r²SCAN gives it over 0.3 eV at its one k-point. The others are averaged in, and the mean is unsound if they are the majority.", "By our own rule, a cell is partly crystallised if its cations' strongest Bragg peak is over half a perfect crystal's. Glassy ones have 0.15 to 0.4 of it, and some lie between.", "The hybrid's gaps of these glasses can miss those of real films by about 2 eV either way. Silica's is 9.9 eV against a measured 8.9 (Afanas'ev and Stesmans, 2000)."], "this_stack": {"electron_barrier_ev": 1.703, "hole_barrier_ev": 1.733, "r2scan_gap_at_one_k_point_ev": 0.842}, "mean_of_all_stacks": {"electron_barrier_ev": 1.57, "hole_barrier_ev": 1.868, "percent_with_a_gap": 70.0}, "partly_crystallised": false, "strongest_bragg_peak_of_the_cations": 0.217, "mean_atom_of_the_channel_faces": {"bonds_to_insulator_anions": 1.938, "bonds_to_insulator_cations": 0.375, "bonds_along_the_face": 0.0, "share_with_under_four_bonds": 0.062}, "largest_force_left_ev_angstrom": 0.1, "quench_ps": 14.1, "structure_from_learned_potential": {"lattice_angstrom": [[11.106, 0.0, 0.0], [0.0, 11.106, 0.0], [0.0, 0.0, 32.404]], "sites_fractional": [["Si", 0.006, 0.9831, 0.4325], ["Ge", 0.2649, 0.28, 0.422], ["Si", 0.9795, 0.4832, 0.4212], ["Ge", 0.2825, 0.7614, 0.434], ["Si", 0.4807, 0.9819, 0.4307], ["Ge", 0.7681, 0.2588, 0.4317], ["Si", 0.4768, 0.459, 0.4318], ["Ge", 0.7739, 0.7806, 0.4247], ["Si", 0.1178, 0.3767, 0.381], ["Ge", 0.3801, 0.1234, 0.3867], ["Si", 0.1294, 0.8678, 0.3889], ["Ge", 0.3943, 0.6196, 0.3897], ["Si", 0.6177, 0.3622, 0.3873], ["Ge", 0.8909, 0.1207, 0.3889], ["Si", 0.6207, 0.8846, 0.3856], ["Ge", 0.8768, 0.6287, 0.3824], ["Si", 0.0006, 0.2459, 0.3418], ["Ge", 0.2462, 0.9995, 0.3445], ["Si", 0.0077, 0.7518, 0.3427], ["Ge", 0.253, 0.5082, 0.344], ["Si", 0.5026, 0.2457, 0.3423], ["Ge", 0.7512, 0.0073, 0.3441], ["Si", 0.5063, 0.7501, 0.3438], ["Ge", 0.7395, 0.4977, 0.344], ["Si", 0.1223, 0.125, 0.2999], ["Ge", 0.3778, 0.375, 0.2999], ["Si", 0.1223, 0.625, 0.2999], ["Ge", 0.3778, 0.875, 0.2999], ["Si", 0.6223, 0.125, 0.2999], ["Ge", 0.8778, 0.375, 0.2999], ["Si", 0.6223, 0.625, 0.2999], ["Ge", 0.8778, 0.875, 0.2999], ["Si", 0.0027, 0.0, 0.2571], ["Ge", 0.2472, 0.25, 0.2571], ["Si", 0.0027, 0.5, 0.2571], ["Ge", 0.2472, 0.75, 0.2571], ["Si", 0.5027, 0.0, 0.2571], ["Ge", 0.7472, 0.25, 0.2571], ["Si", 0.5027, 0.5, 0.2571], ["Ge", 0.7472, 0.75, 0.2571], ["Si", 0.1223, 0.375, 0.2142], ["Ge", 0.3778, 0.125, 0.2142], ["Si", 0.1223, 0.875, 0.2142], ["Ge", 0.3778, 0.625, 0.2142], ["Si", 0.6223, 0.375, 0.2142], ["Ge", 0.8778, 0.125, 0.2142], ["Si", 0.6223, 0.875, 0.2142], ["Ge", 0.8778, 0.625, 0.2142], ["Si", 0.0027, 0.25, 0.1714], ["Ge", 0.2472, 0.0, 0.1714], ["Si", 0.0027, 0.75, 0.1714], ["Ge", 0.2472, 0.5, 0.1714], ["Si", 0.5027, 0.25, 0.1714], ["Ge", 0.7472, 0.0, 0.1714], ["Si", 0.5027, 0.75, 0.1714], ["Ge", 0.7472, 0.5, 0.1714], ["Si", 0.1223, 0.125, 0.1285], ["Ge", 0.3778, 0.375, 0.1285], ["Si", 0.1223, 0.625, 0.1285], ["Ge", 0.3778, 0.875, 0.1285], ["Si", 0.6223, 0.125, 0.1285], ["Ge", 0.8778, 0.375, 0.1285], ["Si", 0.6223, 0.625, 0.1285], ["Ge", 0.8778, 0.875, 0.1285], ["Si", 0.9986, 0.0032, 0.0857], ["Ge", 0.2437, 0.2544, 0.0853], ["Si", 0.9995, 0.5024, 0.0828], ["Ge", 0.2493, 0.7497, 0.085], ["Si", 0.505, 0.995, 0.0856], ["Ge", 0.7509, 0.2482, 0.0863], ["Si", 0.4996, 0.5015, 0.0872], ["Ge", 0.7545, 0.7459, 0.0831], ["Si", 0.1205, 0.3779, 0.0397], ["Ge", 0.3754, 0.1221, 0.0464], ["Si", 0.1171, 0.8759, 0.0448], ["Ge", 0.3855, 0.6273, 0.0423], ["Si", 0.6162, 0.37, 0.0478], ["Ge", 0.8823, 0.1314, 0.0406], ["Si", 0.6249, 0.8697, 0.0411], ["Ge", 0.8843, 0.629, 0.0345], ["Si", 0.0268, 0.2301, 0.9962], ["Ge", 0.2355, 0.0117, 0.0031], ["Si", 0.0358, 0.7491, 0.994], ["Ge", 0.2357, 0.5267, 0.9995], ["Si", 0.5106, 0.2308, 0.0059], ["Ge", 0.7287, 0.0223, 0.9998], ["Si", 0.5228, 0.7314, 0.9969], ["Ge", 0.7239, 0.5001, 0.0024], ["Mg", 0.8849, 0.8286, 0.5033], ["O", 0.5358, 0.099, 0.6644], ["O", 0.7518, 0.2259, 0.8931], ["O", 0.3809, 0.8846, 0.4453], ["O", 0.1838, 0.3649, 0.6054], ["O", 0.6258, 0.0206, 0.5523], ["N", 0.8439, 0.4106, 0.7681], ["N", 0.3439, 0.3985, 0.4475], ["O", 0.0056, 0.8294, 0.953], ["Hf", 0.5205, 0.6224, 0.8379], ["Hf", 0.5367, 0.0114, 0.6044], ["Hf", 0.3186, 0.0721, 0.7818], ["Mg", 0.0752, 0.1104, 0.8248], ["O", 0.9148, 0.5415, 0.6871], ["Mg", 0.6893, 0.0569, 0.4945], ["N", 0.9789, 0.2604, 0.9487], ["Mg", 0.2462, 0.7985, 0.7213], ["Mg", 0.2792, 0.7784, 0.9454], ["N", 0.2028, 0.1017, 0.6407], ["O", 0.5618, 0.4958, 0.4712], ["O", 0.7912, 0.9234, 0.6892], ["O", 0.5945, 0.1191, 0.983], ["O", 0.0954, 0.8069, 0.8245], ["O", 0.4743, 0.0002, 0.8042], ["O", 0.1957, 0.4685, 0.5307], ["O", 0.7656, 0.9899, 0.9479], ["O", 0.1186, 0.9381, 0.5751], ["Hf", 0.1537, 0.1557, 0.706], ["Mg", 0.186, 0.5389, 0.5858], ["O", 0.291, 0.9641, 0.9536], ["Mg", 0.1142, 0.5705, 0.9237], ["O", 0.8736, 0.7885, 0.8783], ["O", 0.8569, 0.8708, 0.7749], ["Mg", 0.4701, 0.8304, 0.7776], ["Hf", 0.8257, 0.0615, 0.8962], ["N", 0.7485, 0.2398, 0.4875], ["Mg", 0.3638, 0.3631, 0.9209], ["O", 0.8949, 0.8858, 0.4434], ["N", 0.9964, 0.8485, 0.6401], ["O", 0.5963, 0.3635, 0.712], ["Mg", 0.6304, 0.6329, 0.5016], ["O", 0.1282, 0.3363, 0.7079], ["O", 0.7292, 0.1157, 0.7371], ["Mg", 0.2566, 0.9272, 0.6172], ["Mg", 0.5868, 0.0883, 0.8374], ["Mg", 0.5971, 0.5164, 0.9271], ["N", 0.4979, 0.4369, 0.5638], ["N", 0.8658, 0.6416, 0.8103], ["O", 0.2455, 0.2488, 0.898], ["N", 0.2025, 0.5752, 0.6769], ["Mg", 0.3348, 0.6852, 0.6488], ["N", 0.824, 0.0645, 0.6175], ["Mg", 0.084, 0.3312, 0.5559], ["Hf", 0.0063, 0.7308, 0.7792], ["O", 0.3229, 0.8538, 0.6688], ["Mg", 0.498, 0.5387, 0.7103], ["Hf", 0.3699, 0.7806, 0.5429], ["O", 0.5326, 0.3842, 0.8917], ["O", 0.4619, 0.8021, 0.958], ["O", 0.6055, 0.6166, 0.9802], ["Hf", 0.0095, 0.7739, 0.5795], ["Hf", 0.8688, 0.3808, 0.9222], ["O", 0.1343, 0.1017, 0.7653], ["Mg", 0.8292, 0.6146, 0.8822], ["O", 0.9392, 0.4235, 0.5517], ["O", 0.299, 0.8941, 0.767], ["O", 0.815, 0.301, 0.6875], ["Hf", 0.2916, 0.2177, 0.6028], ["O", 0.7319, 0.9872, 0.8499], ["Hf", 0.4463, 0.3697, 0.8], ["Hf", 0.8428, 0.5505, 0.5796], ["N", 0.3902, 0.9465, 0.5726], ["Mg", 0.1331, 0.6101, 0.5002], ["Mg", 0.6734, 0.3606, 0.8504], ["N", 0.7211, 0.4102, 0.9559], ["O", 0.5031, 0.0958, 0.8955], ["O", 0.0342, 0.7462, 0.5186], ["Mg", 0.669, 0.8347, 0.5586], ["Mg", 0.8052, 0.8761, 0.6304], ["Mg", 0.9661, 0.906, 0.7009], ["Mg", 0.2623, 0.8667, 0.8294], ["O", 0.361, 0.6543, 0.7382], ["O", 0.6939, 0.2748, 0.5697], ["N", 0.3432, 0.1281, 0.7216], ["Hf", 0.6186, 0.3575, 0.5168], ["N", 0.5937, 0.4918, 0.8004], ["Mg", 0.5924, 0.2405, 0.9247], ["Mg", 0.2241, 0.4027, 0.6608], ["Mg", 0.3466, 0.1329, 0.8705], ["N", 0.0052, 0.1641, 0.568], ["N", 0.0653, 0.7666, 0.7218], ["Mg", 0.9535, 0.3863, 0.7139], ["Hf", 0.0376, 0.8477, 0.8914], ["O", 0.0737, 0.0337, 0.4721], ["Hf", 0.8277, 0.1381, 0.5601], ["Hf", 0.725, 0.5832, 0.7724], ["Hf", 0.9667, 0.4497, 0.8158], ["O", 0.4795, 0.2616, 0.503], ["O", 0.2868, 0.6921, 0.5887], ["N", 0.9899, 0.0885, 0.6863], ["O", 0.6422, 0.6273, 0.8834], ["Hf", 0.2182, 0.6188, 0.8408], ["O", 0.2692, 0.4855, 0.9472], ["O", 0.7355, 0.7529, 0.477], ["N", 0.0049, 0.0347, 0.8831], ["N", 0.1552, 0.6624, 0.9811], ["O", 0.3332, 0.2344, 0.817], ["O", 0.107, 0.4941, 0.8659], ["O", 0.2349, 0.0315, 0.8404], ["Hf", 0.0262, 0.0455, 0.6196], ["N", 0.3537, 0.4909, 0.8367], ["O", 0.872, 0.3891, 0.4361], ["N", 0.5344, 0.7183, 0.5451], ["O", 0.9365, 0.5455, 0.9266], ["O", 0.5314, 0.034, 0.4733], ["O", 0.6687, 0.6102, 0.7133], ["N", 0.1901, 0.7329, 0.8926], ["Mg", 0.4307, 0.9739, 0.697], ["N", 0.6017, 0.2506, 0.8051], ["Hf", 0.4623, 0.2417, 0.6953], ["Hf", 0.2369, 0.5303, 0.7384], ["O", 0.625, 0.8576, 0.6237], ["Hf", 0.561, 0.3411, 0.607], ["N", 0.0201, 0.6071, 0.6041], ["O", 0.4576, 0.2916, 0.965], ["O", 0.4706, 0.1828, 0.5875], ["Hf", 0.773, 0.8176, 0.8254], ["O", 0.1332, 0.1271, 0.9839], ["Mg", 0.7067, 0.9377, 0.7403], ["Mg", 0.117, 0.0668, 0.5295], ["N", 0.1112, 0.5659, 0.7849], ["N", 0.8267, 0.7464, 0.5726], ["O", 0.703, 0.4941, 0.6188], ["O", 0.5496, 0.8705, 0.7231], ["O", 0.8341, 0.9922, 0.5223], ["O", 0.0486, 0.2904, 0.8241], ["N", 0.6255, 0.7385, 0.8009], ["Mg", 0.2045, 0.3453, 0.8486], ["Mg", 0.437, 0.1072, 0.5271], ["O", 0.0169, 0.53, 0.4661], ["O", 0.4958, 0.625, 0.6541], ["O", 0.8352, 0.4362, 0.8614], ["Hf", 0.0349, 0.6592, 0.6676], ["Hf", 0.7079, 0.2859, 0.7553], ["Mg", 0.1086, 0.1558, 0.9205], ["Mg", 0.7494, 0.4765, 0.678], ["Mg", 0.3369, 0.3696, 0.5141], ["Hf", 0.8143, 0.1179, 0.6788], ["O", 0.2579, 0.1946, 0.5404], ["O", 0.7429, 0.5138, 0.5248], ["O", 0.3767, 0.4053, 0.7417], ["O", 0.2752, 0.7189, 0.488], ["Mg", 0.8813, 0.4323, 0.4964], ["N", 0.3947, 0.3273, 0.6479], ["Mg", 0.5989, 0.7592, 0.678], ["Mg", 0.5456, 0.6013, 0.5944], ["Mg", 0.47, 0.9831, 0.9418], ["O", 0.3761, 0.7358, 0.8283]]}, "structure_after_r2scan": {"lattice_angstrom": [[11.106, 0.0, 0.0], [0.0, 11.106, 0.0], [0.0, 0.0, 32.404]], "sites_fractional": [["Si", 0.003, 0.9829, 0.4319], ["Ge", 0.2686, 0.29, 0.4183], ["Si", 0.973, 0.4853, 0.4216], ["Ge", 0.2798, 0.765, 0.433], ["Si", 0.4798, 0.9834, 0.4301], ["Ge", 0.7631, 0.2601, 0.431], ["Si", 0.4749, 0.4614, 0.431], ["Ge", 0.7715, 0.7836, 0.4244], ["Si", 0.111, 0.3791, 0.3812], ["Ge", 0.3795, 0.1255, 0.3862], ["Si", 0.1273, 0.8681, 0.3887], ["Ge", 0.391, 0.6226, 0.3894], ["Si", 0.6145, 0.3625, 0.3871], ["Ge", 0.8878, 0.1221, 0.3893], ["Si", 0.6193, 0.8848, 0.3853], ["Ge", 0.8741, 0.6323, 0.3826], ["Si", 0.9987, 0.2453, 0.3416], ["Ge", 0.2458, 0.9987, 0.3442], ["Si", 0.0068, 0.7519, 0.3424], ["Ge", 0.2522, 0.5067, 0.3439], ["Si", 0.5021, 0.2462, 0.3415], ["Ge", 0.7511, 0.0066, 0.3437], ["Si", 0.5052, 0.7501, 0.3431], ["Ge", 0.7393, 0.4971, 0.3439], ["Si", 0.1223, 0.125, 0.2999], ["Ge", 0.3778, 0.375, 0.2999], ["Si", 0.1223, 0.625, 0.2999], ["Ge", 0.3778, 0.875, 0.2999], ["Si", 0.6223, 0.125, 0.2999], ["Ge", 0.8778, 0.375, 0.2999], ["Si", 0.6223, 0.625, 0.2999], ["Ge", 0.8778, 0.875, 0.2999], ["Si", 0.0027, 0.0, 0.2571], ["Ge", 0.2472, 0.25, 0.2571], ["Si", 0.0027, 0.5, 0.2571], ["Ge", 0.2472, 0.75, 0.2571], ["Si", 0.5027, 0.0, 0.2571], ["Ge", 0.7472, 0.25, 0.2571], ["Si", 0.5027, 0.5, 0.2571], ["Ge", 0.7472, 0.75, 0.2571], ["Si", 0.1223, 0.375, 0.2142], ["Ge", 0.3778, 0.125, 0.2142], ["Si", 0.1223, 0.875, 0.2142], ["Ge", 0.3778, 0.625, 0.2142], ["Si", 0.6223, 0.375, 0.2142], ["Ge", 0.8778, 0.125, 0.2142], ["Si", 0.6223, 0.875, 0.2142], ["Ge", 0.8778, 0.625, 0.2142], ["Si", 0.0027, 0.25, 0.1714], ["Ge", 0.2472, 0.0, 0.1714], ["Si", 0.0027, 0.75, 0.1714], ["Ge", 0.2472, 0.5, 0.1714], ["Si", 0.5027, 0.25, 0.1714], ["Ge", 0.7472, 0.0, 0.1714], ["Si", 0.5027, 0.75, 0.1714], ["Ge", 0.7472, 0.5, 0.1714], ["Si", 0.1223, 0.125, 0.1285], ["Ge", 0.3778, 0.375, 0.1285], ["Si", 0.1223, 0.625, 0.1285], ["Ge", 0.3778, 0.875, 0.1285], ["Si", 0.6223, 0.125, 0.1285], ["Ge", 0.8778, 0.375, 0.1285], ["Si", 0.6223, 0.625, 0.1285], ["Ge", 0.8778, 0.875, 0.1285], ["Si", 0.9976, 0.004, 0.0858], ["Ge", 0.244, 0.2545, 0.0858], ["Si", 0.9988, 0.503, 0.083], ["Ge", 0.2484, 0.7506, 0.0854], ["Si", 0.5037, 0.9958, 0.0858], ["Ge", 0.7507, 0.2485, 0.0866], ["Si", 0.4991, 0.5018, 0.0875], ["Ge", 0.7535, 0.7465, 0.0833], ["Si", 0.1219, 0.3783, 0.0404], ["Ge", 0.3753, 0.1229, 0.0464], ["Si", 0.1166, 0.8767, 0.045], ["Ge", 0.3843, 0.6279, 0.0425], ["Si", 0.6163, 0.3712, 0.0484], ["Ge", 0.8823, 0.1333, 0.0402], ["Si", 0.6239, 0.8711, 0.0412], ["Ge", 0.8833, 0.6307, 0.0344], ["Si", 0.0281, 0.2333, 0.9965], ["Ge", 0.234, 0.0131, 0.0035], ["Si", 0.0347, 0.7501, 0.9945], ["Ge", 0.235, 0.5272, 0.9999], ["Si", 0.5115, 0.2326, 0.0066], ["Ge", 0.7291, 0.0225, 0.0002], ["Si", 0.5223, 0.7316, 0.9976], ["Ge", 0.724, 0.4997, 0.0031], ["Mg", 0.8782, 0.8302, 0.5044], ["O", 0.5327, 0.0972, 0.6632], ["O", 0.7532, 0.2262, 0.8942], ["O", 0.3757, 0.8901, 0.4442], ["O", 0.1805, 0.3647, 0.6054], ["O", 0.6286, 0.0153, 0.5523], ["N", 0.8404, 0.4129, 0.768], ["N", 0.3384, 0.4074, 0.4463], ["O", 0.0049, 0.8299, 0.9536], ["Hf", 0.5172, 0.6252, 0.8383], ["Hf", 0.5337, 0.0108, 0.6031], ["Hf", 0.3158, 0.0754, 0.7817], ["Mg", 0.0721, 0.1117, 0.8247], ["O", 0.9084, 0.5415, 0.686], ["Mg", 0.6897, 0.0568, 0.4949], ["N", 0.9824, 0.2689, 0.9493], ["Mg", 0.2419, 0.8032, 0.721], ["Mg", 0.276, 0.7772, 0.946], ["N", 0.2012, 0.102, 0.6406], ["O", 0.5582, 0.4964, 0.4707], ["O", 0.7873, 0.9256, 0.689], ["O", 0.5987, 0.124, 0.9845], ["O", 0.0914, 0.8078, 0.8248], ["O", 0.4682, 0.0004, 0.8055], ["O", 0.1915, 0.4708, 0.5309], ["O", 0.7623, 0.9898, 0.9481], ["O", 0.116, 0.9377, 0.5749], ["Hf", 0.1505, 0.157, 0.7062], ["Mg", 0.1805, 0.5392, 0.5864], ["O", 0.2899, 0.9632, 0.9544], ["Mg", 0.1113, 0.5706, 0.9238], ["O", 0.8708, 0.7927, 0.879], ["O", 0.8529, 0.8699, 0.7742], ["Mg", 0.4663, 0.8327, 0.7776], ["Hf", 0.8212, 0.0599, 0.8958], ["N", 0.7463, 0.2421, 0.4867], ["Mg", 0.3633, 0.3638, 0.9213], ["O", 0.8917, 0.8873, 0.4435], ["N", 0.9916, 0.8479, 0.6398], ["O", 0.5905, 0.3636, 0.7139], ["Mg", 0.6267, 0.6336, 0.5009], ["O", 0.1238, 0.3373, 0.7078], ["O", 0.7261, 0.1155, 0.7375], ["Mg", 0.2543, 0.9275, 0.6162], ["Mg", 0.5839, 0.089, 0.8369], ["Mg", 0.5966, 0.5176, 0.9276], ["N", 0.4887, 0.4344, 0.5627], ["N", 0.8625, 0.6432, 0.8111], ["O", 0.245, 0.2502, 0.8981], ["N", 0.196, 0.5748, 0.6751], ["Mg", 0.3283, 0.686, 0.6492], ["N", 0.8234, 0.0658, 0.6173], ["Mg", 0.0802, 0.3318, 0.556], ["Hf", 0.0035, 0.7316, 0.7792], ["O", 0.3189, 0.8556, 0.6681], ["Mg", 0.4917, 0.5395, 0.7102], ["Hf", 0.3638, 0.7796, 0.5422], ["O", 0.5317, 0.3849, 0.8929], ["O", 0.4604, 0.7996, 0.9582], ["O", 0.6058, 0.6174, 0.9813], ["Hf", 0.0037, 0.7747, 0.579], ["Hf", 0.8673, 0.382, 0.9219], ["O", 0.1317, 0.1033, 0.7653], ["Mg", 0.8269, 0.6169, 0.8816], ["O", 0.9313, 0.419, 0.5519], ["O", 0.2951, 0.8971, 0.7666], ["O", 0.809, 0.3011, 0.6874], ["Hf", 0.288, 0.2176, 0.6024], ["O", 0.7299, 0.9894, 0.8488], ["Hf", 0.4429, 0.3729, 0.7988], ["Hf", 0.8362, 0.5499, 0.5789], ["N", 0.3881, 0.9449, 0.5713], ["Mg", 0.1278, 0.6109, 0.5], ["Mg", 0.6686, 0.3639, 0.8503], ["N", 0.7209, 0.4109, 0.9565], ["O", 0.502, 0.0956, 0.8964], ["O", 0.031, 0.7494, 0.5178], ["Mg", 0.6602, 0.8287, 0.5605], ["Mg", 0.8012, 0.8788, 0.6302], ["Mg", 0.9616, 0.9052, 0.701], ["Mg", 0.2589, 0.8693, 0.8287], ["O", 0.3535, 0.658, 0.7368], ["O", 0.6877, 0.2748, 0.5683], ["N", 0.3414, 0.1302, 0.7214], ["Hf", 0.6127, 0.3576, 0.5154], ["N", 0.5908, 0.4937, 0.8015], ["Mg", 0.5922, 0.2409, 0.9252], ["Mg", 0.2229, 0.4015, 0.6608], ["Mg", 0.3455, 0.1339, 0.8705], ["N", 0.0048, 0.1645, 0.5685], ["N", 0.0621, 0.7642, 0.7213], ["Mg", 0.9482, 0.3867, 0.7131], ["Hf", 0.0356, 0.8488, 0.8916], ["O", 0.0736, 0.0358, 0.4705], ["Hf", 0.8274, 0.1416, 0.5603], ["Hf", 0.7207, 0.5841, 0.7726], ["Hf", 0.9637, 0.45, 0.8157], ["O", 0.474, 0.2627, 0.5003], ["O", 0.2842, 0.6919, 0.5886], ["N", 0.9876, 0.0891, 0.6863], ["O", 0.6396, 0.6284, 0.8837], ["Hf", 0.2154, 0.6192, 0.8406], ["O", 0.2683, 0.4863, 0.9477], ["O", 0.7315, 0.7533, 0.4762], ["N", 0.0011, 0.0369, 0.8841], ["N", 0.1532, 0.6623, 0.9822], ["O", 0.3328, 0.2369, 0.8171], ["O", 0.1058, 0.4944, 0.8663], ["O", 0.2307, 0.034, 0.8407], ["Hf", 0.025, 0.0462, 0.6197], ["N", 0.3512, 0.4925, 0.8361], ["O", 0.8633, 0.393, 0.4349], ["N", 0.5265, 0.7151, 0.5444], ["O", 0.9331, 0.5479, 0.9263], ["O", 0.5326, 0.0336, 0.4726], ["O", 0.6625, 0.6097, 0.7136], ["N", 0.187, 0.7326, 0.8934], ["Mg", 0.4269, 0.9743, 0.6965], ["N", 0.5984, 0.2517, 0.8052], ["Hf", 0.4625, 0.2395, 0.6944], ["Hf", 0.2299, 0.534, 0.7374], ["O", 0.6204, 0.8565, 0.6237], ["Hf", 0.5557, 0.3412, 0.6058], ["N", 0.013, 0.6071, 0.6028], ["O", 0.4567, 0.2917, 0.9658], ["O", 0.467, 0.1806, 0.5863], ["Hf", 0.7708, 0.8184, 0.825], ["O", 0.132, 0.1284, 0.9841], ["Mg", 0.7025, 0.9374, 0.74], ["Mg", 0.1112, 0.0651, 0.529], ["N", 0.1078, 0.5672, 0.7854], ["N", 0.8209, 0.7455, 0.5708], ["O", 0.6951, 0.493, 0.6179], ["O", 0.545, 0.8712, 0.7229], ["O", 0.8398, 0.9998, 0.5211], ["O", 0.0462, 0.2912, 0.8244], ["N", 0.6224, 0.7401, 0.8009], ["Mg", 0.2034, 0.3466, 0.8486], ["Mg", 0.4287, 0.1101, 0.5261], ["O", 0.0122, 0.5256, 0.467], ["O", 0.489, 0.6241, 0.6538], ["O", 0.8321, 0.4366, 0.8611], ["Hf", 0.0289, 0.6582, 0.6666], ["Hf", 0.7056, 0.285, 0.7556], ["Mg", 0.1066, 0.1597, 0.9202], ["Mg", 0.7423, 0.4763, 0.6777], ["Mg", 0.3345, 0.3734, 0.5154], ["Hf", 0.8116, 0.1177, 0.6788], ["O", 0.2555, 0.1956, 0.5397], ["O", 0.7369, 0.5135, 0.5244], ["O", 0.3699, 0.4119, 0.741], ["O", 0.2714, 0.7191, 0.4864], ["Mg", 0.8744, 0.427, 0.4964], ["N", 0.3934, 0.326, 0.6473], ["Mg", 0.5919, 0.7585, 0.678], ["Mg", 0.5327, 0.5988, 0.594], ["Mg", 0.4686, 0.9813, 0.942], ["O", 0.3723, 0.7375, 0.8284]]}, "definitions": "The barrier for holes is the channel's valence edge less the insulator's, and that for electrons is the insulator's conduction edge less the channel's. By our own rule, the glass's valence edge passes over one filled level for every 20 anions, which in oxides usually puts it 0.2 to 0.7 eV under the highest, and with nitrogen can put it further. Its conduction edge passes over up to as many empty levels that are spread over fewer than ten atoms.", "run_times": ["r²SCAN and HSE06 on the channel's crystal in our DFT code (8 atoms): 40 s on 16 vCPUs (AMD EPYC).", "melt, quench and vibrations of the glass with PET-MAD, 6 runs (122 atoms): 2,078 to 2,417 s each on 4 vCPUs (AMD EPYC).", "r²SCAN relaxation of the glass in our DFT code, 6 runs (122 atoms): 138 to 551 s each on 16 vCPUs (AMD EPYC).", "levels of the glass in our DFT code, once with HSE06 and twice with dielectric-dependent PBE0, 6 runs (122 atoms): 634 to 1,197 s each on 16 vCPUs (AMD EPYC).", "melt and quench of the insulator on the channel with PET-MAD, 10 runs (246 atoms): 871 to 1,387 s each on 16 vCPUs (AMD EPYC, Intel Xeon).", "r²SCAN relaxation of the stack in our DFT code, 10 runs (246 atoms): 248 to 1,042 s each on 16 vCPUs (AMD EPYC, Intel Xeon)."]}